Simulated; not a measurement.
{"formula": "CdZnS2", "space_group": "Cm", "property": "band gap under pressure", "method": {"name": "r²SCAN, from cells of slightly less and more volume with the shape and atoms relaxed, at 0 K", "program": "dft", "known_error": "In our tests of r²SCAN on nine mostly stiff crystals without moments, the gap's dE/d ln V was on average 1.0 eV from the measured one and its dE/dP 7 meV per GPa, though a soft crystal's error per GPa can be many times that."}, "notes": ["The remaining notes are on the crystal's structure and ground state.", "The gap in r²SCAN is typically 20 to 30% too narrow, by our tests."], "values": {"gap_slope_with_pressure_meV_per_GPa": 43.1, "gap_slope_with_log_volume_eV": -2.95, "least_direct_gap_slope_with_log_volume_eV": -2.95, "hydrostatic_bulk_modulus_GPa": 68.6}, "measured": ["Measured on Cd0.5Zn0.5S (alloy): pressure slope of the gap 53 meV/GPa."], "structure": {"cell": {"a": 13.169, "b": 3.954, "c": 6.942, "beta": 99.64}, "sites": [["Cd", "2a", 0, 0, 0], ["Cd", "2a", 0.2431, 0, 0.7322], ["Zn", "2a", 0.4918, 0, 0.4828], ["Zn", "2a", 0.7483, 0, 0.245], ["S", "2a", 0.1955, 0, 0.0718], ["S", "2a", 0.4381, 0, 0.7856], ["S", "2a", 0.6717, 0, 0.5258], ["S", "2a", 0.9286, 0, 0.3181]], "relaxed_in": "r²SCAN", "starting_structure": "a calculated one from the Alexandria database"}, "ground_state": {"method": "r²SCAN", "program": "dft", "energy_above_hull_meV_per_atom": 14, "band_gap_eV": 1.94, "magnetic_order": "none"}, "notes_on_the_results": {"notes": ["With 2% less and more volume (steps of 0.02 in ln V), and the shape and atoms relaxed, the pressure changes by +1.43 and −1.31 GPa, which is a bulk modulus of 68.6 GPa. Each 1% of volume changes a by 0.34%, b by 0.37% and c by 0.30%, and the angles too.", "The r²SCAN gap changes by +59 meV when squeezed and by −59 meV when stretched, so dE/d ln V is −2.95 eV and dE/dP is 43.1 meV per GPa.", "The gap stays direct, so the least direct gap has nearly the same slope.", "The remaining notes are on the crystal's structure and ground state.", "Another structure of this formula, one built by analogy in space group I-42d, lies 6 meV per atom below the crystal."]}, "run_times": {"this_property": ["r²SCAN relaxation in a fixed cell, 7 runs (8 atoms, 225 k-points): from 8 s (1 step) to 16 s (4 steps) on 16 vCPUs (AMD EPYC), summing to 94 s.", "r²SCAN single point with band energies, 3 runs (8 atoms, 60 k-points, bands at 63 k-points): 15 to 18 s each on 4 vCPUs (AMD EPYC), summing to 50 s.", "Together these used 28 vCPU-minutes."]}}